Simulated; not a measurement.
{"formula": "FePS", "space_group": "P2_1/c", "property": "quasiparticle band gap", "method": {"name": "G₀W₀ from r²SCAN, without phonons or spin–orbit coupling", "program": "dft", "known_error": "In our tests on nine compounds of Fe, Co, Ni, Ru or Pt without moments, whose gaps are under 3 eV, G₀W₀ from r²SCAN missed the measured gap by 0.25 eV on average, and was usually too wide."}, "notes": ["If the gap lies between d levels of Fe, it is among the least sure in GW, and can change by over 0.5 eV with the functional that GW starts from.", "The DFT code gives the quasiparticle levels, and our own scripts extrapolate them in plane waves and k-points and interpolate them onto a denser mesh of k-points.", "Coordinates of k are in the reciprocal axes of the conventional cell."], "caution": "The crystal's structure or ground state is in some doubt; see the notes after the results.", "values": {"band_gap_eV": 0.87, "gap_type": "indirect", "valence_top_at": "zone-boundary point k = (0, 0.5, 0.5)", "conduction_bottom_at": "Γ", "least_direct_gap_eV": 1.0, "least_direct_gap_at": "near k = (0.1, 0.26, −0.02)", "numerical_error_eV": 0.05, "quasiparticle_weight_at_valence_top": 0.69, "quasiparticle_weight_at_conduction_bottom": 0.68, "gap_between_the_same_states_in_r²SCAN_eV": 0.67, "gap_between_the_same_states_with_bare_exchange_eV": 6.9}, "measured": ["Measured: band gap 0.25 eV (arsenopyrite type, ceramic, thermal gap, from resistivity above 500 K, resistivity vs temperature)."], "structure": {"cell": {"a": 5.5, "b": 5.489, "c": 5.544, "beta": 111.11}, "sites": [["Fe", "4e", 0.2235, 0.0008, 0.2075], ["P", "4e", 0.3524, 0.6264, 0.1266], ["S", "4e", 0.1596, 0.1255, 0.8162]], "relaxed_in": "r²SCAN", "starting_structure": "a calculated one from the Materials Project"}, "ground_state": {"method": "r²SCAN", "program": "dft", "energy_above_hull_meV_per_atom": 37, "band_gap_eV": 0.67, "magnetic_order": "none"}, "notes_on_the_results": {"notes": ["On 96 k-points, with the screening and the empty bands cut off at 100 eV, G₀W₀'s gap is an unconverged 0.92 eV. Extrapolating the mesh, from 48 and 96 points, changes that by 0.00 eV. Extrapolating the basis, by runs with harder PAW files and cutoffs of up to 260 eV on a coarser mesh, and by a remainder that is fitted to higher cutoffs in small cells, changes it by −0.05 eV. The numerical error is about ±0.05 eV, mostly from the basis.", " That shortfall comes from our incomplete basis and not from GW, since with the DFT code's basis correction, which these runs lack, it gives 1.0 eV. From HSE06 it gives 1.4 eV without that correction and 1.9 with it.", "The remaining notes are on the crystal's structure and ground state.", "The crystal lies 37 meV per atom above another structure of this formula, one from our own calculations in space group P2_1/c too but with its atoms arranged differently."]}, "run_times": {"this_property": ["G₀W₀@r²SCAN quasiparticle energies with their ground state, 2 runs (12 atoms, 409 bands, 100 eV screening cutoff): 35 s (48 k-points) and 69 s (96 k-points) on 16 vCPUs (Intel Xeon).", "G₀W₀@r²SCAN quasiparticle energies with their ground state, 4 runs (12 atoms, 4 k-points): from 10 s (409 bands, 100 eV screening cutoff) to 64 s (1,540 bands, 260 eV screening cutoff) on 4 vCPUs (Intel Xeon), summing to 1.9 min.", "r²SCAN single point with band energies (12 atoms, 150 k-points, bands at 42 k-points): 20 s on 4 vCPUs (Intel Xeon).", "Together these used 37 vCPU-minutes."]}}